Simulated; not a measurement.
{"formula": "Nb2CuGa3", "space_group": "P6_3/mmc", "property": "Bader charges", "method": {"name": "r²SCAN, with Bader's analysis of the density", "program": "our DFT code", "known_error": "In our tests on over 100 crystals, our DFT code's and VASP's mean charges of an element differed by 0.01 e in the median, and by about 0.3 e at most, in perchlorates, where our DFT code's match a calculation with all the electrons."}, "notes": ["A Bader charge is not an oxidation state: in a salt it's usually smaller, and in an alloy it also counts how the atoms share the space.", "Our own script averages the atoms' charges, and gives any maximum of the density on a bond between two like atoms of a non-metal or metalloid to those atoms.", "Electrons between the atoms, as in an electride, count as an atom's unless the density has a maximum there."], "values": {"mean_charges_e": {"Nb": 0.68, "Cu": -0.46, "Ga": -0.3}, "mean_basin_volumes_Å3": {"Nb": 16.2, "Cu": 13.3, "Ga": 14.3}}, "structure": {"cell": {"a": 5.077, "c": 7.956}, "sites": [["Nb", "4f", "1/3", "2/3", 0.0684], ["Cu", "2a", 0, 0, 0], ["Ga", "6h", 0.83, 0.66, 0.25]], "relaxed_in": "r²SCAN", "starting_structure": "a calculated one from the Alexandria database"}, "ground_state": {"method": "r²SCAN", "program": "our DFT code", "energy_above_hull_meV_per_atom": 10, "magnetic_order": "none"}, "notes_on_the_results": {"notes": ["The remaining notes are on the crystal's structure and ground state.", "The crystal lies 10 meV per atom above another structure of this formula, one from our own calculations in space group Cmcm."]}, "run_times": {"this_property": ["Our DFT code, r²SCAN single point with Bader charges (12 atoms, 700 k-points): 37 s on 4 vCPUs (AMD EPYC)."]}}